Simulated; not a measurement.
{"formula": "ScTi2B6", "space_group": "P6/mmm", "property": "orbital make-up of the electronic states", "method": {"name": "r²SCAN, with Löwdin's projections of the states", "program": "our DFT code", "known_error": "In our tests on 61 crystals, our DFT code and VASP agreed within 0.05 eV on a centre and 1 point on a share nine times in ten, but another choice of orbitals often changes a share by 10 to 60% of itself, and typically moves a centre by 0.1 eV, or by 0.3 for an early metal's d and 0.7 for a metal's p."}, "notes": ["Our DFT code projects the states on free atoms' orbitals, made orthogonal by Löwdin's method, and our own script averages over energy, so counts and shares are approximate.", "A shell's centre is the mean energy of the middle 80% of its filled states, over all its element's atoms, and its marks are the means around their 10% and 90% points. Its count includes its share of the bonds, so a formally empty shell has one too.", "Energies are from the Fermi level, and states are counted down to −17 eV. A shell may have gaps between its marks, so its centre is a mean and needn't be a level. Weight in a distant band can pull a mark far out, and the centre too.", "Densities of states are of both spins, and are converged to about 5%, except beside narrow peaks and in dips. Those at the Fermi level are averaged over about 0.1 eV, so beside a steep edge they take in its tail.", "The rest of the states lies in shells that aren't named, such as most elements' outer s, or in no orbital, as between the atoms. Most metals' empty p shells aren't projected on, so their neighbours' counts and shares take in part of that weight.", "The d shell of Sc is wide enough to take in part of the neighbours' states, so its weight in the filled states and at the Fermi level can be too high."], "values": {"filled_shells": {"Sc 3d": {"electrons_per_atom": 2.0, "centre_eV": -3.02, "lower_mark_eV": -8.6, "upper_mark_eV": -0.5}, "Ti 3d": {"electrons_per_atom": 2.8, "centre_eV": -2.53, "lower_mark_eV": -7.3, "upper_mark_eV": -0.5}, "B 2p": {"electrons_per_atom": 2.6, "centre_eV": -4.34, "lower_mark_eV": -9.1, "upper_mark_eV": -1.8}}, "states_at_the_fermi_level_per_eV_per_atom": 0.2, "mean_states_per_eV_per_atom_in_ranges_from_the_fermi_level": {"−1.5 to 0 eV": 0.27, "−0.3 to 0 eV": 0.22, "0 to 0.3 eV": 0.17, "0 to 1.5 eV": 0.16}, "shares_at_the_fermi_level_percent": {"Ti 3d": 57, "B 2p": 21, "Sc 3d": 20, "the rest": 3}, "states_at_the_fermi_level_per_eV_per_atom_of_its_element": {"Sc 3d": 0.35, "Ti 3d": 0.5, "B 2p": 0.061}}, "structure": {"cell": {"a": 5.302, "c": 3.322}, "sites": [["Sc", "1a", 0, 0, 0], ["Ti", "2c", "1/3", "2/3", 0], ["B", "6k", 0.3365, 0, 0.5]], "relaxed_in": "r²SCAN", "starting_structure": "a calculated one from the Alexandria database"}, "ground_state": {"method": "r²SCAN", "program": "our DFT code", "energy_above_hull_meV_per_atom": 13, "magnetic_order": "none"}, "notes_on_the_results": {"notes": ["Within 1.5 eV of the Fermi level the density of states, per eV and atom and averaged over about 0.1 eV, is highest (0.33) at −1.25 eV. Within 1.5 eV of the Fermi level it is lowest (0.072) at +0.70 eV."]}, "run_times": {"this_property": ["Our DFT code, r²SCAN single point with density of states (9 atoms, 704 k-points, 3,920-point k-mesh for the density of states): 24 s on 4 vCPUs (AMD EPYC)."]}}